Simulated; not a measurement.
{"formula": "MgAl4S7", "space_group": "Pmn2_1", "property": "refractive index and optical absorption", "method": {"name": "r²SCAN by independent particles, moved to HSE06's gap, without excitons, local fields, phonons or spin–orbit coupling", "program": "dft", "known_error": "In our tests on 54 crystals with direct gaps over 1.2 eV, it missed the refractive index measured below the gap by 3% on average, while Abbe numbers were about a quarter too high, and absorption near the edge was often only half the measured."}, "notes": ["The remaining notes are on the crystal's structure and ground state.", "The gap in r²SCAN is typically 20 to 30% too narrow, by our tests."], "values": {"refractive_index_at_long_wavelengths": 2.07, "electronic_permittivity": 4.29, "refractive_index_at_589_nm": 2.14, "refractive_index_at_589_nm_by_polarisation": {"along a": 2.17, "along b": 2.12, "along c": 2.12}, "birefringence_at_long_wavelengths": 0.05, "birefringence_at_589_nm": 0.059, "abbe_number": 23, "onset_of_direct_absorption_at_1_per_μm_eV": 4.27, "onset_above_band_gap_eV": 0.21, "onset_of_direct_absorption_at_10_per_μm_eV": 5.03, "direct_absorption_at_589_nm_per_μm": 0, "efficiency_of_an_ideal_solar_cell_0.5_μm_thick_by_direct_absorption_percent": 0.0}, "structure": {"cell": {"a": 15.02, "b": 6.208, "c": 6.127}, "sites": [["Mg", "2a", 0, 0.0545, 0], ["Al", "4b", 0.1195, 0.6416, 0.1253], ["Al", "4b", 0.2465, 0.8507, 0.637], ["S", "2a", 0, 0.7845, 0.2869], ["S", "4b", 0.1146, 0.7602, 0.7809], ["S", "4b", 0.1187, 0.2899, 0.2061], ["S", "4b", 0.2436, 0.8026, 0.2633]], "relaxed_in": "r²SCAN", "starting_structure": "a guess, made by putting other elements into another crystal's structure, and relaxing or resizing it with learned potentials"}, "ground_state": {"method": "r²SCAN", "program": "dft", "energy_above_hull_meV_per_atom": 83, "magnetic_order": "none"}, "notes_on_the_results": {"notes": ["Every transition is moved up by 0.48 eV, which makes the least direct gap 4.08 eV, as in HSE06. That is also its band gap, to within 0.02 eV.", "The transition across r²SCAN's least direct gap, at Γ, is weak: its Kane energy 2|p|²/m is 0.05 eV, as a mean over polarisations (0.00 along a, 0.16 along b and 0.00 along c). The first transition at that point whose mean Kane energy is 1 eV or more lies 0.17 eV higher.", "Some polarisation reaches 1 per μm at 4.20 eV, and at 4.61 eV all of them do, a spread of 0.40 eV. By axis, it is first reached at 4.27 eV along a, 4.61 eV along b and 4.20 eV along c.", "Up to 11 eV, the mean ε₂, smoothed by 0.1 eV, has a peak of 8.4 at 7.3 eV.", "The onsets share the error of HSE06's gap. In our tests on crystals other than halides to which it gave 4 to 6 eV, HSE06 missed 14 measured band gaps by 0.4 eV on average, nearly always too narrow, and 28 edges of absorption by as much, either way."]}, "run_times": {"this_property": ["HSE06 single point with band energies (24 atoms, 12 k-points, bands at 10 k-points): 34 s on 16 vCPUs (AMD EPYC).", "r²SCAN single point with independent-particle optics (24 atoms, 32 k-points, 16-point k-mesh for the optics, 169 bands, k·p interpolation between the k-points): 1.8 min on 4 vCPUs (AMD EPYC).", "r²SCAN single point with independent-particle optics (24 atoms, 32 k-points, 1 k-point for the optics, 54 empty bands): 39 s on 4 vCPUs (AMD EPYC).", "Together these used 19 vCPU-minutes."]}}